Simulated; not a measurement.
{"formula": "TaCo6Al5", "space_group": "Cmmm", "property": "magnetic moments under pressure", "method": {"name": "r²SCAN, from cells of slightly less and more volume with the shape and atoms relaxed, at 0 K", "program": "dft", "known_error": "In our tests of r²SCAN on three strongly magnetic metals, the net moment's fall with pressure was within 12% of the measured one in two of them, but three times too small in YFe₂, and in 29 crystals whose d ln m/d ln V was 1 or more, another meta-GGA found no magnetic order in half, and typically differed by a factor of two in the rest."}, "notes": ["The values leave out spin–orbit coupling.", "The remaining notes are on the crystal's structure and ground state.", "r²SCAN puts the magnetic metals Cr, Fe and Co too low in energy beside many of their compounds, so one that has been made can seem unstable, most of all where that element is among its competing phases.", "r²SCAN can give a metal moments that are too large, or that the real one lacks, and can choose the wrong order."], "values": {"log_moment_slope_with_log_volume": 2.25, "hydrostatic_bulk_modulus_GPa": 183}, "structure": {"cell": {"a": 4.116, "b": 12.353, "c": 5.666}, "sites": [["Ta", "2a", 0, 0, 0], ["Co", "4l", 0, 0.5, 0.2534], ["Co", "8n", 0, 0.1671, 0.2526], ["Al", "2d", 0, 0, 0.5], ["Al", "4i", 0, 0.3305, 0], ["Al", "4j", 0, 0.3334, 0.5]], "relaxed_in": "r²SCAN", "starting_structure": "a calculated one from the Alexandria database"}, "ground_state": {"method": "r²SCAN", "program": "dft", "energy_above_hull_meV_per_atom": 32, "magnetic_order": "antiferromagnetic"}, "notes_on_the_results": {"notes": ["With 2% less and more volume (steps of 0.02 in ln V), and the shape and atoms relaxed, in the same magnetic order, the pressure changes by +3.83 and −3.49 GPa, which is a bulk modulus of 183 GPa. Each 1% of volume changes a by 0.35%, b by 0.36% and c by 0.29%.", "The integral of the spin density's size, which is 0.51 μB per atom, changes by −4.44% when squeezed and by +4.55% when stretched, so d ln m/d ln V is 2.25."]}, "run_times": {"this_property": ["r²SCAN relaxation in a fixed cell, 8 runs (12 atoms, 576 k-points, spin-polarised): from 29 s (2 steps) to 47 s (3 steps) on 16 vCPUs (AMD EPYC), summing to 5.2 min."]}}